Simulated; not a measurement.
{"material": "amorphous Al₆₁Si₂₁Ti₁₈ oxide", "family": "silicate glasses and oxynitrides", "design": {"base": "Al", "second": "Ti", "second_percent": 18, "third": "Si", "third_percent": 21, "fourth": null, "fourth_percent": 0, "nitrogen": 0}, "nominal_atomic_percent": {"Al": 22.63, "O": 62.89, "Si": 7.79, "Ti": 6.68}, "method": "One cell of this glass, which learned potentials quenched from the melt and DFT then relaxed. One cell's values scatter about the glass's. Springs kept the hot anions from pairing. So fast a quench leaves more disorder than a real glass has, and the composition may really crystallise or unmix. VASP then calculated the cells in r²SCAN+rVV10 at one k-point, without spin. A cell counts as relaxed if no force is over 0.15 eV/Å. A learned potential proposes how the ions follow a strain or a field, and directions in which it slides are pinned. That can leave one cell's modulus a fifth too high. The moduli are Voigt's averages, an upper bound. Neighbours are counted within 1.32 times the cation's usual distance to its three nearest anions, and their means are over the cations. The mean bond length averages each kind of bond's median. The formation energy is from the elements' crystals and molecules, whose runs had their own cutoff and k-meshes, with no correction. The electrons' responses are plain r²SCAN's. The spectrum is of independent electrons on a finer mesh, with the empty bands raised by HSE06's shift. Tauc's line is fitted where α is 30,000 to 200,000 per cm, and no gap is given where it ends well below the cells' lowest transitions. The index is at 633 nm, from ε∞ in a finite field, with that spectrum's dispersion.", "check_against_measurements": {"summary": "Against measurements on dense films and bulk glasses of oxides and oxynitrides, this method's mean error, and its root-mean-square error in a change, were: density 1% low and 5% (45 cases); Young's modulus 18% low and 21% (29 cases); index 1% high and 3% (34 cases); dielectric constant κ 3% low and 37% (76 cases); Tauc gap 13% low and 23% (31 cases, and 1 with no value). Over amorphous materials of all sorts, they were 1% high and 2% for 50 bond lengths, and 1% high and 13% for 53 coordination numbers. No formation energy or thermal conductivity was compared.", "properties": {"density": {"bar": "met", "least_change_taken_as_resolved": "12%"}, "Young's modulus": {"bar": "missed, with an error in a change of 21% (23% among films), against a bar of 11% and 64% for predicting no change", "least_change_taken_as_resolved": "26%"}, "refractive index": {"bar": "missed, with an error in a change of 4.1% among films, against a bar of 3.5% and 19% for predicting no change", "least_change_taken_as_resolved": "7%"}, "dielectric constant κ": {"bar": "missed, with an error in a change of 37% (45% among films), against a bar of 15% and 90% for predicting no change", "least_change_taken_as_resolved": "45%"}, "Tauc gap": {"bar": "missed, with an error in a change of 23%, against a bar of 9% and 39% for predicting no change", "least_change_taken_as_resolved": "26%"}, "mean bond length": {"bar": "missed, with an error in a change of 2.7% among films, against a bar of 2% and 22% for predicting no change", "least_change_taken_as_resolved": "4%"}, "mean coordination number": {"bar": "missed, with an error in a change of 13% (15% among films), against a bar of 10% and 69% for predicting no change", "least_change_taken_as_resolved": "17%"}}}, "atoms_in_the_cell": {"Al": 22, "O": 61, "Si": 7, "Ti": 7}, "density_g_per_cm3": 3.173, "youngs_modulus_gpa": 131.97, "mean_coordination": 4.667, "mean_bond_length_angstrom": 1.81, "formation_energy_ev_per_atom": -3.162, "bulk_modulus_gpa": 97.255, "shear_modulus_gpa": 51.8, "failures": [], "structure_from_the_learned_potential": {"cubic_cell_side_angstrom": 10.35, "positions_angstrom": {"Al": [[6.416, 3.195, 4.035], [4.559, 4.234, 9.628], [7.824, 4.237, 10.12], [1.754, 4.447, 3.37], [2.059, 10.046, 5.039], [8.316, 1.013, 4.307], [6.038, 2.054, 8.494], [8.439, 7.038, 7.355], [3.594, 5.084, 6.643], [0.88, 10.295, 9.325], [8.519, 1.303, 0.412], [3.769, 10.01, 7.454], [5.485, 6.821, 8.105], [5.467, 6.021, 4.037], [9.764, 8.803, 3.984], [0.606, 8.927, 7.15], [9.354, 1.46, 8.27], [3.385, 7.652, 6.011], [9.042, 6.627, 1.954], [8.425, 5.76, 4.365], [0.572, 5.773, 6.276], [0.099, 7.148, 9.433]], "O": [[4.781, 7.242, 2.961], [0.79, 4.517, 4.846], [6.033, 7.302, 9.704], [5.228, 2.151, 4.665], [1.01, 8.567, 9.009], [7.028, 6.78, 3.97], [4.567, 0.371, 0.244], [3.204, 3.405, 3.331], [2.9, 8.353, 4.387], [2.27, 0.813, 3.53], [9.086, 2.679, 6.83], [2.358, 9.004, 6.747], [9.57, 0.353, 9.782], [7.08, 0.607, 0.998], [2.464, 1.966, 0.701], [7.595, 2.23, 3.245], [2.418, 6.018, 3.19], [5.133, 2.225, 1.921], [4.571, 6.144, 5.548], [1.532, 1.627, 5.764], [10.292, 7.226, 7.317], [7.531, 0.787, 5.844], [0.575, 5.455, 9.595], [8.547, 3.091, 0.839], [9.786, 1.277, 1.876], [0.161, 2.64, 9.134], [3.403, 3.473, 6.151], [2.287, 6.281, 6.418], [0.54, 9.316, 2.799], [5.428, 9.917, 2.596], [3.958, 4.452, 0.897], [3.656, 0.382, 5.784], [0.826, 3.302, 2.373], [5.439, 0.421, 7.792], [2.613, 8.093, 1.676], [0.731, 4.311, 7.275], [5.506, 4.465, 3.109], [7.999, 5.782, 0.602], [4.255, 2.512, 9.121], [7.309, 4.367, 4.997], [8.755, 4.516, 8.614], [0.087, 7.471, 0.953], [5.905, 9.005, 4.95], [7.801, 8.614, 6.938], [9.513, 7.119, 3.642], [4.627, 8.216, 7.298], [7.713, 1.733, 8.987], [8.956, 4.929, 2.83], [8.232, 9.663, 3.729], [6.934, 6.021, 7.413], [0.179, 0.239, 7.626], [9.063, 5.752, 6.019], [8.644, 7.453, 9.211], [2.706, 0.414, 8.794], [4.298, 5.41, 8.285], [0.36, 9.283, 5.356], [7.735, 7.952, 1.492], [6.232, 3.827, 9.697], [1.405, 10.093, 0.695], [6.284, 3.211, 7.154], [9.735, 2.114, 4.333]], "Si": [[7.471, 7.265, 0.025], [0.06, 4.183, 8.754], [4.365, 3.621, 2.195], [5.588, 0.705, 1.463], [3.44, 1.327, 9.942], [1.126, 8.679, 1.466], [3.165, 7.429, 3.031]], "Ti": [[7.681, 4.167, 6.88], [3.511, 2.096, 5.0], [1.303, 1.269, 2.033], [9.325, 3.069, 2.567], [6.569, 9.81, 6.482], [0.318, 2.861, 5.795], [6.525, 8.677, 3.335]]}}, "structure_relaxed_by_dft": {"cubic_cell_side_angstrom": 10.322, "positions_angstrom": {"Al": [[6.405, 3.189, 4.04], [4.536, 4.246, 9.599], [7.796, 4.235, 10.094], [1.741, 4.445, 3.354], [2.058, 10.019, 5.02], [8.295, 0.996, 4.328], [6.009, 2.064, 8.457], [8.42, 7.01, 7.35], [3.582, 5.072, 6.614], [0.866, 10.279, 9.29], [8.478, 1.283, 0.397], [3.75, 9.989, 7.441], [5.465, 6.81, 8.087], [5.463, 6.012, 4.019], [9.74, 8.773, 3.968], [0.611, 8.892, 7.13], [9.302, 1.436, 8.232], [3.388, 7.639, 5.981], [9.031, 6.602, 1.949], [8.423, 5.742, 4.354], [0.577, 5.746, 6.26], [0.119, 7.121, 9.397]], "O": [[4.787, 7.228, 2.932], [0.78, 4.493, 4.835], [6.011, 7.298, 9.681], [5.226, 2.141, 4.665], [1.035, 8.549, 8.988], [7.024, 6.764, 3.969], [4.531, 0.362, 0.242], [3.187, 3.397, 3.32], [2.911, 8.344, 4.361], [2.283, 0.809, 3.511], [9.062, 2.673, 6.808], [2.356, 8.988, 6.717], [9.512, 0.313, 9.742], [7.05, 0.579, 1.003], [2.465, 2.002, 0.703], [7.578, 2.208, 3.257], [2.416, 6.011, 3.172], [5.12, 2.224, 1.907], [4.562, 6.135, 5.525], [1.532, 1.579, 5.74], [10.278, 7.189, 7.334], [7.52, 0.775, 5.867], [0.585, 5.421, 9.596], [8.489, 3.071, 0.838], [9.762, 1.282, 1.839], [0.16, 2.6, 9.121], [3.364, 3.46, 6.133], [2.278, 6.275, 6.381], [0.538, 9.3, 2.784], [5.375, 9.895, 2.615], [3.951, 4.468, 0.899], [3.67, 0.375, 5.764], [0.819, 3.29, 2.371], [5.411, 0.429, 7.784], [2.618, 8.092, 1.645], [0.748, 4.289, 7.265], [5.494, 4.452, 3.112], [7.976, 5.773, 0.61], [4.241, 2.522, 9.093], [7.324, 4.348, 4.984], [8.744, 4.5, 8.596], [0.09, 7.457, 0.945], [5.883, 8.968, 4.952], [7.76, 8.573, 6.931], [9.512, 7.087, 3.633], [4.617, 8.202, 7.281], [7.676, 1.737, 8.961], [8.94, 4.907, 2.814], [8.208, 9.633, 3.724], [6.913, 5.995, 7.406], [0.161, 0.231, 7.587], [9.048, 5.746, 6.013], [8.628, 7.424, 9.194], [2.676, 0.44, 8.754], [4.272, 5.413, 8.254], [0.363, 9.236, 5.34], [7.713, 7.942, 1.511], [6.209, 3.856, 9.638], [1.401, 10.1, 0.683], [6.248, 3.201, 7.102], [9.736, 2.064, 4.314]], "Si": [[7.448, 7.26, 0.038], [0.074, 4.15, 8.744], [4.351, 3.617, 2.189], [5.555, 0.693, 1.464], [3.42, 1.338, 9.909], [1.125, 8.676, 1.443], [3.166, 7.424, 3.0]], "Ti": [[7.654, 4.162, 6.872], [3.506, 2.08, 4.987], [1.312, 1.3, 2.027], [9.281, 3.033, 2.556], [6.531, 9.774, 6.481], [0.326, 2.828, 5.787], [6.497, 8.656, 3.324]]}}, "run_times": ["melt and quench on the learned potential PET-MAD-S 1.6 (with VASP's single points, to correct its pressure), 6 runs (97 to 102 atoms): 5,914 to 6,830 s each on 4 vCPUs (AMD EPYC).", "r²SCAN+rVV10 relaxation in VASP, 6 runs (97 to 102 atoms): 460 to 1,266 s each on 16 vCPUs (AMD EPYC).", "r²SCAN response to a field in VASP, 4 runs (97 to 102 atoms): 921 to 1,720 s each on 16 vCPUs (AMD EPYC, Intel Xeon).", "r²SCAN+rVV10 force constants in VASP, 4 runs (97 to 102 atoms): 472 to 968 s each on 16 vCPUs (AMD EPYC, Intel Xeon).", "r²SCAN+rVV10 elastic constants in VASP, 6 runs (97 to 102 atoms): 925 to 1,342 s each on 16 vCPUs (AMD EPYC).", "HSE06 levels in VASP, 4 runs (97 to 102 atoms): 122 to 226 s each on 16 vCPUs (AMD EPYC).", "r²SCAN optical spectrum in VASP, 4 runs (97 to 102 atoms): 384 to 673 s each on 16 vCPUs (AMD EPYC)."]}